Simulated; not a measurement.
{"formula": "SrLaIn4", "space_group": "Imm2", "property": "optical response and colour of a metal", "method": {"name": "r²SCAN", "program": "dft", "known_error": "In our tests on 21 metals, its reflectance near 633 nm missed the measured one by 4 percentage points in the median, but by 19 to 28 in copper, TiN and AuAl₂, and in an earlier test by 38 in VN."}, "notes": ["The spectrum is that of independent particles, without local fields or spin–orbit coupling. The free electrons' damping isn't calculated, but taken as 0.1 eV. The transitions between bands are smeared by 0.1 eV, and their lifetimes, which would smooth peaks and dips, are left out.", "A reflectance is a flat surface's at normal incidence, and the colour is that of its mirror reflection in daylight. They and ε are means over polarisations. The film is free-standing and has that mean ε, and the sunlight is AM1.5G. The sphere is far smaller than the wavelength, and a value for a range is a mean over photon energy.", "r²SCAN misplaces the f levels of La, so the transitions from or to them are unreliable.", "The lowest plasmon is taken as the first energy at which ε₁ rises through zero with an ε₂ under 2, or under 5 if that zero is sharp. The strongest peak of energy loss can lie far higher. Over 8 eV ε₁ often grazes zero, so the plasmon can be many eV wide, and another zero could have counted. Its energy hasn't been tested against measurement."], "values": {"unscreened_plasma_energy_of_free_electrons_eV": 2.83, "least_unscreened_plasma_energy_over_polarisations_eV": 2.27, "polarisation_of_plasmon_and_onset": "along c", "lowest_plasmon_eV": 11.34, "interband_onset_eV": null, "reflectance_percent": {"450 nm": 56, "550 nm": 56, "633 nm": 57, "650 nm": 58}, "permittivity_at_633_nm": {"ε1": -2.3, "ε2": 23}, "interband_ε2": {"0.5 eV": 61, "0.75 eV": 37, "1 eV": 36, "1.25 eV": 26, "1.5 eV": 27, "2 eV": 22, "3 eV": 15, "5 eV": 5.1}, "plasmonic_quality_−ε1/ε2_at_633_nm": 0.1, "colour_CIELAB": {"L*": 80, "a*": 1, "b*": 0, "C*": 1}, "sunlight_absorbed_by_an_opaque_piece_percent": 42, "daylight_through_a_10_nm_film_percent": 22, "width_of_hyperbolic_range_eV": 0.0, "absorption_of_a_small_sphere_in_water_um2_per_um3": {"400 to 700 nm": 14, "700 to 1350 nm": 4.9}, "mean_interband_ε2_from_800_to_2500_nm": 35}, "structure": {"cell": {"a": 4.861, "b": 7.844, "c": 9.163}, "sites": [["Sr", "2a", 0, 0, 0], ["La", "2b", 0, 0.5, 0.1105], ["In", "4d", 0, 0.1954, 0.3977], ["In", "4d", 0, 0.3062, 0.719]], "relaxed_in": "r²SCAN", "starting_structure": "a calculated one from the Alexandria database"}, "ground_state": {"method": "r²SCAN", "program": "dft", "energy_above_hull_meV_per_atom": 39, "magnetic_order": "none"}, "notes_on_the_results": {"notes": ["The free electrons' plasma energy is 2.83 eV (3.1 along a, 2.3 along b and 3.1 along c). The plasmon is given for light polarised along c, where the crystal conducts best. That polarisation's ε₁ first rises through zero at 0.65 eV, but with an ε₂ of 53 that is too damped to count as a plasmon. The lowest zero that is sharp, or has little loss, is the plasmon at 11.34 eV.", "For light polarised along c, the ε₂ of the transitions between bands is already over 1 at 0.3 eV, the lowest energy that is looked at, so no onset is given. A clear window, in which it stays under 1 just above the plasmon, is looked for only where the plasmon lies under 5 eV.", "At 633 nm, by axis, ε is 1.1 + 19i along a, −4.3 + 23i along b and −3.8 + 25i along c. Depending on the polarisation, it reflects 52% along a, 60% along b and 60% along c, a contrast of 9 points by the unrounded values.", "The absorption of a small sphere of it in water has no strong, clear peak between 0.5 and 5 eV, but rises to 103 μm² per μm³ by 5 eV. The sphere's plasmon needs ε₁ near −3.5 and a small ε₂.", "From 0.65 eV to 2.29 eV, ε₁ is negative for one polarisation and positive for another, and that is the widest of several such stretches. But to count as hyperbolic it has to be larger in size than ε₂ in both, and no such range is 0.05 eV wide. Within that stretch it comes nearest at 1.08 eV, where ε is −1.7 + 30i along a, 6.2 + 25i along b and −9.8 + 39i along c."]}, "run_times": {"this_property": ["r²SCAN single point with independent-particle optics (6 atoms, 360 k-points, 102 bands, k·p interpolation between the k-points): 1.8 min on 4 vCPUs (AMD EPYC)."]}}